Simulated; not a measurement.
{"formula": "C8H8O2", "space_group": "P-1", "property": "band gap under pressure", "method": {"name": "r²SCAN+rVV10, from cells of slightly less and more volume with the shape and atoms relaxed, at 0 K", "program": "dft", "known_error": "In our tests of r²SCAN on nine mostly stiff crystals without moments, the gap's dE/d ln V was on average 1.0 eV from the measured one and its dE/dP 7 meV per GPa, though a soft crystal's error per GPa can be many times that."}, "notes": ["Its molecules, chains or layers are only weakly bound to one another, so the modulus, and any slope per GPa, is rough.", "The remaining notes are on the crystal's structure and ground state.", "In a crystal of molecules, the gap in r²SCAN+rVV10 was typically 35 to 45% narrower than by G₀W₀ in our tests."], "values": {"gap_slope_with_pressure_meV_per_GPa": -190, "gap_slope_with_log_volume_eV": 2.18, "least_direct_gap_slope_with_log_volume_eV": 2.09, "hydrostatic_bulk_modulus_GPa": 11.5}, "structure": {"cell": {"a": 7.12, "b": 7.224, "c": 7.805, "alpha": 95.94, "beta": 108.78, "gamma": 118.36}, "sites": [["C", "2i", 0.0841, 0.3862, 0.1583], ["C", "2i", 0.1653, 0.3133, 0.3244], ["C", "2i", 0.1892, 0.1326, 0.2985], ["C", "2i", 0.2185, 0.4235, 0.5076], ["C", "2i", 0.2634, 0.063, 0.4506], ["C", "2i", 0.2909, 0.3539, 0.6604], ["C", "2i", 0.3139, 0.1728, 0.6329], ["C", "2i", 0.3912, 0.0958, 0.7923], ["H", "2i", 0.105, 0.7287, 0.9301], ["H", "2i", 0.1141, 0.5494, 0.2047], ["H", "2i", 0.1515, 0.0476, 0.1574], ["H", "2i", 0.1747, 0.3908, 0.0678], ["H", "2i", 0.2072, 0.5678, 0.5313], ["H", "2i", 0.2838, 0.9242, 0.4305], ["H", "2i", 0.3332, 0.441, 0.8021], ["H", "2i", 0.4821, 0.1405, 0.0595], ["O", "2i", 0.4249, 0.9435, 0.7734], ["O", "2i", 0.4242, 0.2017, 0.9581]], "relaxed_in": "r²SCAN+rVV10", "starting_structure": "a measured one from the Crystallography Open Database"}, "ground_state": {"method": "r²SCAN+rVV10", "program": "dft", "energy_above_hull_meV_per_atom": 134, "band_gap_eV": 3.33, "magnetic_order": "none"}, "notes_on_the_results": {"notes": ["With 2% less and more volume (steps of 0.02 in ln V), and the shape and atoms relaxed, the pressure changes by +0.25 and −0.21 GPa, which is a bulk modulus of 11.5 GPa. Each 1% of volume changes a by 0.48%, b by 0.41% and c by 0.17%, and the angles too.", "The r²SCAN+rVV10 gap changes by −44 meV when squeezed and by +43 meV when stretched, so dE/d ln V is 2.18 eV and dE/dP is −189.6 meV per GPa.", "The least direct gap changes by −42 meV when squeezed and by +41 meV when stretched, so its dE/d ln V is 2.09 eV and its dE/dP is −182.2 meV per GPa.", "The remaining notes are on the crystal's structure and ground state.", "Its volume ends 6% smaller than in the measured structure from which it began. The calculation leaves out thermal and zero-point expansion."]}, "run_times": {"this_property": ["r²SCAN+rVV10 relaxation in a fixed cell, 11 runs (36 atoms, 144 k-points): from 18 s (1 step) to 75 s (10 steps) on 16 vCPUs, summing to 8.0 min.", "r²SCAN+rVV10 single point with band energies, 3 runs (36 atoms, bands at 39 k-points): from 8 s (40 k-points) to 10 s (36 k-points) on 16 vCPUs (Intel Xeon), summing to 27 s.", "Together these used 2.2 vCPU-hours."]}}